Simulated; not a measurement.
{"formula": "SrIrPdSn2", "space_group": "P4/nmm", "property": "relaxed structure and formation energy", "method": {"name": "r²SCAN", "program": "our DFT code", "known_error": "On alloys and other crystals with few anions or none in our tests, it missed measured formation enthalpies by 0.05 eV per atom and volumes by 1.5% on average. Its competing phases and elements may have used any of our builds. Put on one zero, their energies agreed within 0.13 meV per atom in nine of ten, but about one magnetic run in fifty ended in another state."}, "notes": ["A learned potential took the relaxation's first steps, and DFT finished it. No distortion of lower symmetry was looked for, except any that an order of spins or orbitals brings, so the crystal may be unstable against one.", "The values with spin–orbit coupling rest on a further run, with no atom moved. All the others leave it out. In our tests on six compounds, our DFT code and VASP differed by 0.01 eV per atom on average in the coupling's effect on the formation energy.", "The hull is built from a list of measured and predicted phases of these elements, in the same method. Most of those were relaxed by a learned potential and then loosely by DFT, which in a few left the potential's cell as it was.", "In our tests the cohesive energies of 22 transition metals missed by 0.4 eV per atom on average, and a compound carries its elements' errors in proportion.", "The states at the Fermi level are averaged over about 0.1 eV.", "A label such as Sn1 counts that element's sites, in the structure's order.", "r²SCAN puts grey tin, the reference for Sn, about 0.1 eV per atom too far below white tin, the metal (against the real difference in Mehl et al., arXiv:2010.07168). So a metal's formation energy can be about 0.1 eV too high for each Sn atom, as our fit to measured intermetallics also finds, with a wide scatter. That changes its energy above the hull only where elemental Sn is a competing phase."], "values": {"formation_energy_eV_per_atom": -0.639, "energy_above_hull_meV_per_atom": 12, "cohesive_energy_eV_per_atom": 4.55, "band_gap_eV": 0.0, "states_at_fermi_level_per_eV_per_atom": 0.34, "unenhanced_sommerfeld_coefficient_mJ_per_K2_per_mol_of_atoms": 0.81, "density_g_per_cm3": 9.18, "volume_Å3_per_atom": 22.57, "magnetic_order": "none", "formation_energy_with_spin_orbit_eV_per_atom": -0.625, "band_gap_with_spin_orbit_eV": 0.0, "states_at_fermi_level_with_spin_orbit_per_eV_per_atom": 0.35, "dimensions_of_bonding": 3, "is_polar": false, "nearest_neighbours_Å": {"Ir–Sn": 2.64, "Pd–Sn": 2.69, "Sr–Sn": 3.42}, "neighbours": {"Sr": "8 Sn (4 at 3.42 and 4 at 3.68 Å), 4 Pd at 3.44 Å and 4 Ir at 3.53 Å [1 more Sn at 4.14 Å]", "Ir": "4 Sn at 2.64 Å, 4 Ir at 3.16 Å and 4 Sr at 3.53 Å", "Pd": "5 Sn (1 at 2.69 and 4 at 2.72 Å) and 4 Sr at 3.44 Å", "Sn1": "4 Pd at 2.72 Å, 4 Sn at 3.16 Å and 4 Sr at 3.68 Å [distorted cuboctahedron]", "Sn2": "4 Ir at 2.64 Å, 1 Pd at 2.69 Å and 4 Sr at 3.42 Å"}, "lowest_mixture_of_other_formulas": [{"formula": "SrIr2Sn2", "space_group": "P4/nmm", "share_of_atoms": 0.5, "formation_energy_eV_per_atom": -0.524, "structure_is_from": "OQMD"}, {"formula": "SrPd2Sn2", "space_group": "P2_1/m", "share_of_atoms": 0.5, "formation_energy_eV_per_atom": -0.747, "structure_is_from": "OQMD"}], "energy_above_that_mixture_meV_per_atom": -3}, "structure": {"origin_choice": 2, "cell": {"a": 4.467, "c": 11.31}, "sites": [["Sr", "2c", 0.25, 0.25, 0.2413], ["Ir", "2a", 0.75, 0.25, 0], ["Pd", "2c", 0.25, 0.25, 0.6375], ["Sn", "2b", 0.75, 0.25, 0.5], ["Sn", "2c", 0.25, 0.25, 0.8756]], "relaxed_in": "r²SCAN", "before_relaxation": {"source": "a calculated one from the Open Quantum Materials Database", "space_group": "P4/nmm", "origin_choice": 2, "cell": {"a": 4.509, "c": 11.339}, "sites": [["Sr", "2c", 0.25, 0.25, 0.2417], ["Ir", "2a", 0.75, 0.25, 0], ["Pd", "2c", 0.25, 0.25, 0.6382], ["Sn", "2b", 0.75, 0.25, 0.5], ["Sn", "2c", 0.25, 0.25, 0.8752]]}}, "notes_on_the_results": {"notes": ["The formation energy is relative to fcc Sr (ferromagnetic in r²SCAN, unlike the real metal; the moments lower that metal by about 8 meV per Sr atom), fcc Ir, fcc Pd (ferromagnetic in r²SCAN, unlike the real metal; the moments lower that metal by about 10 meV per Pd atom) and grey Sn.", "The crystal lies 12 meV per atom above another structure of this formula, one from OQMD in space group P4/nmm too but with its atoms arranged differently. That structure has a formation energy of −0.650 eV per atom and 22.9 Å³ per atom, and is listed with 10 atoms in its primitive cell. On its own mesh of k-points, that structure's gap is zero in r²SCAN.", "No lower state came from starting with parallel or opposed spins."]}, "run_times": {"relaxation_and_ground_state": ["The learned potential PET-MAD, first guess at the structure, which DFT may not use (10 atoms): 22 s on 4 vCPUs (AMD EPYC).", "Our DFT code, r²SCAN single point, 9 runs: from 14 s (10 atoms, 144 k-points, light settings) to 55 s (20 atoms, 72 k-points, spin-polarised, light settings) on 4 vCPUs (Intel Xeon), summing to 4.7 min.", "Our DFT code, r²SCAN single point, 2 runs (20 atoms, 72 k-points, spin-polarised, light settings): 10 to 14 s each on 16 vCPUs (AMD EPYC).", "Our DFT code, r²SCAN relaxation, 2 runs (10 atoms): 6 s (192 k-points, 5 steps) and 7 s (384 k-points, 3 steps) on 16 vCPUs (AMD EPYC).", "Our DFT code, r²SCAN single point with band energies (10 atoms, 196 k-points, bands at 121 k-points): 15 s on 16 vCPUs (Intel Xeon).", "Our DFT code, r²SCAN single point with density of states (10 atoms, 147 k-points, 1,176-point k-mesh for the density of states): 13 s on 16 vCPUs (Intel Xeon).", "Our DFT code, r²SCAN+SOC single point with density of states (10 atoms, 147 k-points, 1,176-point k-mesh for the density of states): 99 s on 16 vCPUs (Intel Xeon).", "Together these used 64 vCPU-minutes."]}}